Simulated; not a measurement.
{"formula": "BaAu2Si", "space_group": "I-42d", "property": "band gap", "method": {"name": "HSE06, without phonons or spin–orbit coupling, but for the values that name the coupling", "program": "dft", "known_error": "In our tests HSE06 closed several narrow gaps, of up to 0.3 eV, and an optical one of 0.75 eV. A zero can also be false where the real crystal has a lower symmetry."}, "caution": "The crystal's structure or ground state is in some doubt; see the notes after the results.", "values": {"band_gap_eV": 0.0, "band_gap_with_spin_orbit_eV": 0.0}, "structure": {"cell": {"a": 5.419, "c": 15.891}, "sites": [["Ba", "4a", 0, 0, 0], ["Au", "8d", 0.4386, 0.25, 0.125], ["Si", "4b", 0, 0, 0.5]], "relaxed_in": "r²SCAN", "starting_structure": "a calculated one from the Alexandria database"}, "ground_state": {"method": "r²SCAN", "program": "dft", "energy_above_hull_meV_per_atom": 86, "band_gap_eV": 0.0, "band_gap_with_spin_orbit_eV": 0.0, "magnetic_order": "none"}, "notes_on_the_results": {"notes": ["The bands touch, cross or nearly do, so any gap is under 0.05 eV.", "The band edges aren't followed once the gap has closed, so how far the bands overlap or have crossed is unknown.", "When HSE06 is made self-consistent with spin–orbit coupling, any gap is still under 0.05 eV.", "The remaining notes are on the crystal's structure and ground state.", "The ground state's bands, in r²SCAN, touch or overlap only slightly, and that functional can close a real gap."]}, "run_times": {"this_property": ["HSE06 single point with band energies (8 atoms, 75 k-points, bands at 6 k-points): 40 s on 16 vCPUs (Intel Xeon).", "HSE06+SOC single point with band energies (8 atoms, 75 k-points, bands at 4 k-points): 4.2 min on 32 vCPUs (Intel Xeon).", "Together these used 2.4 vCPU-hours."]}}